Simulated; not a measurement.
{"subject": "Diffusion of one Ge adatom on Ru(0001)", "series": ["Adatoms on Ru(0001), in which the adatom changes", "Ge adatoms on metals' close-packed faces, in which the substrate's metal changes"], "substrate": "The cell has Ru₆₄ and one adatom, in 10.79 × 10.79 Å at 60°, and is 21.9 Å high. It was cut from the hcp crystal (a = 2.697 Å in r²SCAN+rVV10, and r²SCAN+rVV10's c/a of 1.577), with close-packed rows along x, and its lowest 32 atoms are held. The clean slab was relaxed in each semilocal method, also from one random shake, which found nothing lower by over 0.02 eV. No other reconstruction was tried, whatever the real face does.", "method": {"r²SCAN+rVV10": "Plane-wave PAW in the DFT code, with a cutoff of 450 eV (the middle of a smooth one), 3 × 3 k-points centred on Γ, Gaussian smearing of 0.15 eV extrapolated to zero, and a dipole correction. Sites and saddles were run without spin, unless a test of each found a lower magnetic state. Each site and saddle is converged to 0.03 eV/Å on DFT's own forces, and each saddle's DFT curvature along its path is negative or nearly zero, unless a doubt says otherwise. Forces had an SCF tolerance of 1e-6 eV an atom, which is looser than the default. Each energy had the default, and the program's search for lower electronic states.", "PBEsol": "Converged in the same way at its own lattice constant (-0.2%), with a cutoff of 420 eV. Its points began at r²SCAN+rVV10's, and it had no search of its own for other sites or paths.", "RPBE": "Converged in the same way at its own lattice constant (+1.4%), with a cutoff of 420 eV. Its points began at r²SCAN+rVV10's, and it had no search of its own for other sites or paths.", "search": "The learned potential PET-MAD-S v1.6.0 and then PET-OMAD-S v1.0.0, corrected to this case's 12 r²SCAN+rVV10 points, proposed the structures. From 6 unlike places it found 2 sites and traced 2 paths between sites, and 4 exchanges with one surface atom, of which DFT followed the lowest if it came within about 0.6 eV of the hops. Every energy here is DFT's, but which sites a saddle joins, and the stability of each point in other directions, rest on that corrected potential. An exchange that DFT didn't follow can still end far below the adatom's lowest site.", "left_out": "The energies have no zero-point or thermal part, and no spin–orbit coupling. The cell is neutral, and the surface has no defects but those named."}, "known_errors": ["Against 87 measured barriers on flat faces, mostly of metals, r²SCAN+rVV10's median error is 26% (0.08 eV), more often too high than too low, which misses our mark of 20%. Between cases that share an adatom or a substrate and differ by over 0.1 eV, it has the right order in 169 of 186 pairs, with a mean error of 47% of the mean difference. The measurements have errors too, and those of different laboratories sometimes differ severalfold. On the 67 that all three have, the median errors are 25% in r²SCAN+rVV10, 26% in PBEsol and 19% in RPBE.", "Against 26 measured adsorption energies of metal atoms, nearly all on metals, r²SCAN+rVV10's median error is 26% (0.53 eV; always guessing the measured median gives 15%), and it binds too strongly in 21. That misses our mark of 10%.", "A harder search from other starts, begun on another potential, was made for 24 random cases of this sort. It changed none of 31 barriers by over 0.03 eV, and 2 more had a value in only one of the searches. Rearranged structures are only met by chance, and it met one over 0.1 eV below the usual search's lowest in 1 of those cases. In one its lowest site was 1.6 eV (20%) higher.", "In 15 random cases on flat metals, two more layers with a finer k-mesh and more vacuum changed barriers by a mean of 0.01 eV (2% of their mean size) and at most 0.03 eV, and adsorption energies by a mean of 0.04 eV (1% or less of their mean size) and at most 0.14 eV. In 1 case the larger cell gave no barrier. In one more the two cells' lowest sites were unlike structures, 2.8 eV apart.", "In 11 random cases on flat metals, a wider cell changed barriers by a mean of 0.01 eV (3% of their mean size) and at most 0.07 eV, and adsorption energies by a mean of 0.04 eV (1% of their mean size) and at most 0.11 eV. In one more the two cells' lowest sites were unlike structures, 1.1 eV apart."], "meanings": "An adsorption energy is from the clean slab and the free atom, and is negative where the atom binds. A barrier for hopping is the highest saddle on the lowest route that was found from the adatom's lowest site to a copy of it, less that site's energy. A structure counts as rearranged, and not as a site, if an atom of the slab has left its place, or if the adatom lies over 2 Å below where it would touch the slab from above (by covalent radii).", "energies_eV": {"barrier for hopping, in the easiest direction": {"r²SCAN+rVV10": 0.257, "PBEsol": 0.226, "RPBE": 0.201}, "adsorption energy": {"r²SCAN+rVV10": -5.231, "PBEsol": -5.327, "RPBE": -4.407}}, "agreement_between_methods": ["The barrier for hopping spans 0.056 eV among these 3 methods, or 25% of their mean size.", "The adsorption energy spans 0.920 eV among these 3 methods, or 18% of their mean size.", "They agree on the sign of each energy that more than one of them gives."], "rates_per_second": {"about": "At 25, 100, 250 and 400 °C, for crossing one copy of that saddle from the site that its barrier counts from, by transition-state theory with no tunnelling or recrossing. Every method takes r²SCAN+rVV10's prefactors, which treat the adatom alone, on a held slab, as a quantum harmonic oscillator. The prefactors haven't been checked against measurements, and an error of 0.1 eV in a barrier changes a rate 49-fold at 25 °C and 5.6-fold at 400 °C.", "hopping, in the easiest direction": {"prefactor": "3.0e12, 3.0e12, 3.0e12, 3.0e12 (from vibrations of 3.4, 3.4 and 6.0 THz at the site, and 3.9 and 6.0 THz across the saddle)", "r²SCAN+rVV10": "1.4e8, 1.0e9, 1.0e10, 3.6e10", "PBEsol": "4.6e8, 2.7e9, 2.0e10, 6.1e10", "RPBE": "1.2e9, 5.8e9, 3.5e10, 9.4e10", "fastest_over_slowest": "8.8, 5.7, 3.5, 2.6"}}, "routes_in_r²SCAN+rVV10": {"barrier for hopping, in the easiest direction": "Routes of this height span the whole plane. On the corrected potential one of them has 2 moves, of 1.6 and 1.6 Å, and advances by (-2.7, 0.0) Å."}, "sites_and_saddles_in_r²SCAN+rVV10": {"lowest site": {"place": "an hcp hollow (above an atom of the second layer)", "nearest_neighbours_A": "3 Ru at 2.44", "height_over_the_clean_slab's_outermost_atom_A": 1.82, "most_displaced_atom_of_the_slab": "Ru, by 0.13 Å", "adatom's_Bader_charge_e": 0.16, "adatom's_Hirshfeld_moment_muB": 0.0, "change_in_the_work_function_eV": -0.07, "atoms_around_the_adatom_A": "Ge 0.00 0.00 0.00; Ru 0.00 1.68 -1.77; Ru 1.45 -0.84 -1.77; Ru -1.45 -0.84 -1.77; Ru -2.71 1.57 -1.82; Ru 2.71 1.57 -1.82; Ru 0.00 -3.13 -1.82; Ru 0.00 0.00 -3.87"}, "saddle of the hop": {"energy_over_the_lowest_site_eV": 0.257, "place": "0.3 Å from a bridge", "nearest_neighbours_A": "2 Ru at 2.40, 1 Ru at 2.80", "height_over_the_clean_slab's_outermost_atom_A": 1.95, "most_displaced_atom_of_the_slab": "Ru, by 0.10 Å", "adatom's_Bader_charge_e": 0.19, "adatom's_Hirshfeld_moment_muB": 0.0, "change_in_the_work_function_eV": -0.06, "adatom's_rough_share_of_the_motion_along_the_path": 0.95, "atoms_around_the_adatom_A": "Ge 0.00 0.00 0.00; Ru 0.94 1.12 -1.91; Ru -0.50 -1.37 -1.91; Ru -1.77 1.02 -1.90; Ru 2.28 -1.31 -1.93; Ru -0.44 3.37 -1.95; Ru -3.14 -1.31 -1.95; Ru 0.92 -0.53 -4.01"}, "other site 1": {"energy_over_the_lowest_site_eV": 0.222, "place": "an fcc hollow (above no atom of the second layer)", "nearest_neighbours_A": "3 Ru at 2.47", "height_over_the_clean_slab's_outermost_atom_A": 1.94, "most_displaced_atom_of_the_slab": "Ru, by 0.07 Å", "adatom's_Bader_charge_e": 0.19, "adatom's_Hirshfeld_moment_muB": 0.0, "change_in_the_work_function_eV": -0.05, "atoms_around_the_adatom_A": "Ge 0.00 0.00 0.00; Ru 0.00 -1.60 -1.88; Ru 1.38 0.80 -1.88; Ru -1.39 0.80 -1.88; Ru 2.70 -1.56 -1.94; Ru 0.00 3.12 -1.94; Ru -2.71 -1.56 -1.94"}}, "clean_surface": {"work_function_eV": {"r²SCAN+rVV10": 5.15, "PBEsol": 5.18, "RPBE": 4.85}, "top_layer's_d_band_centre_from_the_Fermi_level_eV": {"r²SCAN+rVV10": {"Ru": -1.57}}}, "free_atom": {"moment_muB": {"r²SCAN+rVV10": 2.0, "PBEsol": 2.0, "RPBE": 2.0}}, "run_times": ["r²SCAN+rVV10 relaxation of a bulk metal in the DFT code (2 atoms): 12 s on 8 vCPUs (AMD EPYC).", "r²SCAN+rVV10 relaxation of a clean slab (64 atoms): 898 s on 16 vCPUs (AMD EPYC).", "search for sites and paths on the learned potential PET-MAD-S v1.6.0 (65 atoms): 177 s on 8 vCPUs (Intel Xeon).", "r²SCAN+rVV10 single points that steer the search in the DFT code (65 atoms): 225 s on 16 vCPUs (AMD EPYC).", "search for sites and paths on the learned potential PET-OMAD-S v1.0.0, corrected to the DFT points so far, 2 runs (65 atoms): 109 to 139 s each on 8 vCPUs (AMD EPYC).", "r²SCAN+rVV10 points that settle a minimum, and its search for lower states, in the DFT code, 2 runs (65 atoms): 959 to 1,091 s each on 16 vCPUs (AMD EPYC, Intel Xeon).", "r²SCAN+rVV10 points that settle a saddle, and its search for lower states, in the DFT code (65 atoms): 1,276 s on 16 vCPUs (AMD EPYC).", "r²SCAN+rVV10 single point of a clean slab, with the search for lower states, in the DFT code (64 atoms): 752 s on 16 vCPUs (AMD EPYC).", "r²SCAN+rVV10 states of a free atom in the DFT code (1 atoms): 199 s on 8 vCPUs (Intel Xeon).", "r²SCAN+rVV10 single points for the adatom's vibrations in the DFT code, 2 runs (65 atoms): 150 to 181 s each on 16 vCPUs (AMD EPYC).", "PBEsol relaxation of a bulk metal in the DFT code (2 atoms): 8 s on 8 vCPUs (AMD EPYC).", "PBEsol relaxation of a clean slab, 2 runs (64 atoms): 13 to 207 s each on 16 vCPUs (AMD EPYC).", "PBEsol single point of a clean slab, with the search for lower states, in the DFT code (64 atoms): 151 s on 16 vCPUs (AMD EPYC).", "PBEsol states of a free atom in the DFT code (1 atoms): 44 s on 8 vCPUs (Intel Xeon).", "PBEsol points that settle a minimum, and its search for lower states, in the DFT code, 2 runs (65 atoms): 223 to 271 s each on 16 vCPUs (AMD EPYC).", "PBEsol points that settle a saddle, and its search for lower states, in the DFT code (65 atoms): 846 s on 16 vCPUs (Intel Xeon).", "RPBE relaxation of a bulk metal in the DFT code (2 atoms): 8 s on 8 vCPUs (AMD EPYC).", "RPBE relaxation of a clean slab, 2 runs (64 atoms): 14 to 187 s each on 16 vCPUs (AMD EPYC).", "RPBE single point of a clean slab, with the search for lower states, in the DFT code (64 atoms): 196 s on 16 vCPUs (AMD EPYC).", "RPBE states of a free atom in the DFT code (1 atoms): 73 s on 8 vCPUs (AMD EPYC 9755).", "RPBE points that settle a minimum, and its search for lower states, in the DFT code, 2 runs (65 atoms): 268 to 314 s each on 16 vCPUs (AMD EPYC, Intel Xeon).", "RPBE points that settle a saddle, and its search for lower states, in the DFT code (65 atoms): 277 s on 16 vCPUs (Intel Xeon)."]}